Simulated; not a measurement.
{"formula": "ScMn3C2", "space_group": "Amm2", "property": "electric field gradients and quadrupole couplings", "method": {"name": "r²SCAN", "program": "dft", "known_error": "In our tests on 74 crystals, none a known magnet or with a U, 83 quadrupole couplings lay typically 10% from the measured ones, but small ones can be far off, and in four salts with nearly degenerate d orbitals Fe's Mössbauer splittings were mostly 1.6 to 3 times too large."}, "notes": ["The gradients are for atoms at rest. Vzz is the tensor's principal value of largest size. A coupling is the size of eQVzz/h, for the isotope's tabulated quadrupole moment Q (Stone, IAEA, INDC(NDS)-0833, 2021). A site's number counts its element's sites in the structure's order.", "The gradients are those of the magnetic state, whose order, uneven filling of the orbitals or slight distortion can give a site a gradient or an asymmetry that the structure's symmetry forbids. Where it makes a site's atoms differ, the largest is given. An NQR line leaves out the hyperfine field of that order, which would split it.", "The remaining notes are on the crystal's structure and ground state.", "r²SCAN can give a metal moments that are too large, or that the real one lacks, and can choose the wrong order."], "values": {"sites": {"Sc": {"Vzz_1e21_V_per_m2": 3.87, "asymmetry": 0.7, "Vzz_axis": "along b", "isotope": "45Sc", "quadrupole_coupling_size_MHz": 20.6, "highest_NQR_line_MHz": 4.18}, "Mn1": {"Vzz_1e21_V_per_m2": -3.42, "asymmetry": 0.26, "isotope": "55Mn", "quadrupole_coupling_size_MHz": 27.3, "highest_NQR_line_MHz": 8.09}, "Mn2": {"Vzz_1e21_V_per_m2": -7.52, "asymmetry": 0.62, "isotope": "55Mn", "quadrupole_coupling_size_MHz": 60.0, "highest_NQR_line_MHz": 16.9}, "C1": {"Vzz_1e21_V_per_m2": -0.97, "asymmetry": 0.57}, "C2": {"Vzz_1e21_V_per_m2": -0.78, "asymmetry": 0.35}}}, "structure": {"cell": {"a": 2.992, "b": 6.404, "c": 7.335}, "sites": [["Sc", "2a", 0, 0, 0], ["Mn", "2a", 0, 0, 0.4066], ["Mn", "4e", 0.5, 0.1964, 0.7127], ["C", "2a", 0, 0, 0.6821], ["C", "2b", 0.5, 0, 0.2337]], "relaxed_in": "r²SCAN", "starting_structure": "a calculated one from the Alexandria database"}, "ground_state": {"method": "r²SCAN", "program": "dft", "energy_above_hull_meV_per_atom": 92, "magnetic_order": "ferromagnetic"}, "notes_on_the_results": {"notes": ["At Mn1, Mn2, C1 and C2, a coarser mesh of k-points may change the gradient by up to a quarter, or by 0.04 × 10²¹ V/m² where it is small."]}, "run_times": {"this_property": ["r²SCAN single point with electric field gradients, 2 runs (6 atoms, spin-polarised): 27 s (2,600 k-points) and 51 s (5,488 k-points) on 16 vCPUs (AMD EPYC)."]}}